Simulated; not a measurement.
{"formula": "TiNbSnB", "space_group": "P-6m2", "property": "Bader charges", "method": {"name": "r²SCAN, with Bader's analysis of the density", "program": "our DFT code", "known_error": "In our tests on over 100 crystals, our DFT code's and VASP's mean charges of an element differed by 0.01 e in the median, and by about 0.3 e at most, in perchlorates, where our DFT code's match a calculation with all the electrons."}, "notes": ["Sites are numbered by element in the order of the structure's list, and are given only where an element's atoms differ by 0.05 e or more.", "A Bader charge is not an oxidation state: in a salt it's usually smaller, and in an alloy it also counts how the atoms share the space.", "Our own script averages the atoms' charges, and gives any maximum of the density on a bond between two like atoms of a non-metal or metalloid to those atoms.", "Electrons between the atoms, as in an electride, count as an atom's unless the density has a maximum there.", "The values leave out spin–orbit coupling."], "values": {"mean_charges_e": {"Ti": 1.42, "Nb": 1.1, "Sn": -0.74, "B": -1.78}, "charges_of_unlike_sites_e": {"Sn1": -0.63, "Sn2": -0.85}, "mean_basin_volumes_Å3": {"Ti": 10.4, "Nb": 14.7, "Sn": 25.5, "B": 13.9}}, "structure": {"cell": {"a": 3.259, "c": 14.018}, "sites": [["Ti", "2g", 0, 0, 0.3363], ["Nb", "2h", "1/3", "2/3", 0.1643], ["Sn", "1a", 0, 0, 0], ["Sn", "1d", "1/3", "2/3", 0.5], ["B", "2i", "2/3", "1/3", 0.2532]], "relaxed_in": "r²SCAN", "starting_structure": "a calculated one from the Open Quantum Materials Database"}, "ground_state": {"method": "r²SCAN", "program": "our DFT code", "energy_above_hull_meV_per_atom": 72, "magnetic_order": "none"}, "run_times": {"this_property": ["Our DFT code, r²SCAN single point with Bader charges (8 atoms, 900 k-points): 30 s on 4 vCPUs (AMD EPYC)."]}}